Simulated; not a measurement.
{"formula": "Lu3Ga5O12", "space_group": "Ia-3d", "property": "point defect", "of": {"defect": "Mg on Lu's site"}, "method": {"name": "DD-RSH-CAM supercell at one k-point, with the atoms held where r²SCAN left them after a search in PBEsol, and corrected for its size", "program": "VASP 6.6.1, with our DFT code for the band gap and the permittivities, and pydefect 0.10.1 for the correction", "known_error": "Four deep acceptors' levels were 0.4 to 1.2 eV deeper than measured."}, "notes": ["Charges from +1 to −1 were calculated, in a supercell of 80 atoms whose images lie 10.5 Å apart. There, at one mean-value k-point, away from Γ, VASP relaxed nine defect structures with PBEsol, and then, with r²SCAN, the best at each charge that the defect held. A relaxation stops, often at its first step in the second functional, once it is predicted to gain under 4 meV more in the first or 8 meV in the second, and that gain is counted. One that runs out of steps may have up to 50 meV left. The size correction (after Kumagai and Oba) uses a static permittivity of 13.2.", "VASP then ran DD-RSH-CAM on four of the defect's structures and on the perfect cell, with the atoms held. Those are the states that were stable in r²SCAN or might become so, and the hybrid hasn't tested any other charge. The valence-band top is the perfect cell's highest level, moved by r²SCAN's step from its k-point to the true top, and the gap of 6.7 eV is DD-RSH-CAM's by our DFT code. DD-RSH-CAM's share of exact exchange falls from 100% at short range to 26% at long range, which is the inverse of the crystal's electronic permittivity, and is half way between at 0.3 Å.", "This Mg has no valence electron left to give once the defect's charge is −1, so at +1 the further holes are on the host's atoms. Only the nearest neighbours are listed, so longer bonds may be left out.", "The remaining notes are on the crystal's structure and ground state.", "The gap in r²SCAN is typically 20 to 30% too narrow, by our tests."], "caution": "Some of these results are doubtful; see the notes after them.", "values": {"host_band_gap_eV": 6.65, "stable_charges": [1, 0, -1], "further_charges_may_be_stable": true, "transition_levels": [{"charges": "+1/0", "above_valence_band_eV": 0.86, "below_conduction_band_eV": 5.79}, {"charges": "0/-1", "above_valence_band_eV": 2.09, "below_conduction_band_eV": 4.56}]}, "structure": {"cell": {"a": 12.172}, "sites": [["Lu", "24c", 0.125, 0, 0.25], ["Ga", "16a", 0, 0, 0], ["Ga", "24d", 0.375, 0, 0.25], ["O", "96h", 0.0266, 0.0569, 0.6505]], "relaxed_in": "r²SCAN", "starting_structure": "a calculated one from the Materials Project"}, "ground_state": {"method": "r²SCAN", "program": "our DFT code", "energy_above_hull_meV_per_atom": 0, "magnetic_order": "none"}, "notes_on_the_results": {"notes": ["As the Fermi level rises through the gap, the defect's charge goes from +1 to 0, then −1. (+1/0) lies 0.86 eV above the valence-band top and 5.79 eV below the conduction-band bottom. (0/−1) lies 2.09 eV above the valence-band top and 4.56 eV below the conduction-band bottom.", "Counting from the valence-band top, the study from r²SCAN's energies, in HSE06's gap of 5.2 eV, has (0/−1) at 1.25 eV. That puts (0/−1) 3.96 eV below HSE06's conduction-band bottom. That study's energy at a charge of 0 isn't plain r²SCAN's, whose self-interaction tends to spread a carrier. The trapped hole's energy is taken from its orbital, as calculated in the same structure without that carrier.", "At a charge of −1, it has 8 O at 2.28 to 2.43 Å, where Lu had 8 O at 2.31 to 2.39 Å. At a charge of 0, with one unpaired electron and 76% of the atoms' spin on one O, it has 5 O at 2.11 to 2.29 Å, where Lu had 8 O at 2.31 to 2.39 Å (of which 3 O are now 2.61 to 2.87 Å away), and lies 0.3 Å off the site. At a charge of +1, it has 8 O at 2.05 to 2.58 Å, where Lu had 8 O at 2.31 to 2.39 Å, and lies 0.3 Å off the site.", "At a charge of +1, DD-RSH-CAM leaves a force of 1.3 eV/Å, net of any in the perfect cell, on an atom, so that state might gain up to some tenths of an eV by relaxing. With self-interaction taken out, the study in r²SCAN traps a hole 1.25 eV from the valence-band top, at a charge of 0. Methods can differ by half an eV or more on such a carrier, even on one structure.", "No starting structure put a second hole into the first one's distortion, so a state with two may lie lower than any here, which would deepen its level or add one.", "In the study in r²SCAN, the last hole at a charge of +1 is bound hardly more deeply, if at all, than one that traps itself in the perfect crystal, which gains 0.48 eV with its self-interaction avoided. So it may belong or pass to the host, and that charge may not be stable. In our tests on nine oxides of Zn, Cd or main-group metals, DD-RSH-CAM's gap was always wider than the measured one, by 0.7 eV on average. So this gap may be too wide, and levels may lie nearer one edge or both than is given."]}, "run_times": {"this_property": ["Our DFT code, r²SCAN DFPT permittivity and Born charges with their ground state (80 atoms, 3×3×3 k-mesh, further k-points of its own for the field's response): 3.5 min on 16 vCPUs (Intel Xeon).", "Our DFT code, RPA@r²SCAN dielectric matrix at one q-point with its ground state (80 atoms, 1 k-point, 3,761 empty bands, 100 eV screening cutoff): 7.8 min on 16 vCPUs (AMD EPYC).", "Our DFT code, DD-RSH-CAM single point (80 atoms, 2×2×2 k-mesh): 3.5 min on 32 vCPUs (AMD EPYC).", "Our DFT code, r²SCAN single point (80 atoms, 3×3×3 k-mesh): 17 s on 16 vCPUs (AMD EPYC).", "Our DFT code, HSE06 single point (80 atoms, 2×2×2 k-mesh): 3.9 min on 32 vCPUs (AMD EPYC).", "Our DFT code, r²SCAN single point with band energies (80 atoms, 3×3×3 k-mesh, bands at 4 k-points): 20 s on 16 vCPUs (AMD EPYC).", "Our DFT code, r²SCAN DFPT Γ-point phonons, permittivity and Born charges with their ground state (80 atoms, 3×3×3 k-mesh, further k-points of its own for the field's response): 8.7 min on 16 vCPUs (AMD EPYC).", "pydefect, finite-size charge corrections, 17 runs: 1 to 3 s each on 4 vCPUs, summing to 39 s.", "Its runs, timed or not, include those on the perfect crystal, and the semilocal search for the defect's structures."]}}